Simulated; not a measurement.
{"formula": "W2MoSe4S2", "space_group": "P3m1", "property": "Raman spectrum", "method": {"name": "harmonic modes at Γ, from force constants by displacements in r²SCAN+rVV10, and Born charges and Raman tensors by perturbation theory in r²SCAN, with Placzek's formula for a powder's areas at 532 nm and 300 K, off resonance", "program": "The DFT code, with our own scripts for the modes, their symmetries and their areas", "known_error": "In our tests on 40 insulators, half of 110 measured Raman lines were met within 1.4%, and nine in ten within 7%; the line of largest area was the one that is measured strongest in 8 of 10 crystals (whose spectra we took from memory), and no efficiency was set against a measured one."}, "notes": ["Strongest means of largest area. Widths aren't calculated, and a narrow line may stand taller.", "Only a few kinds of bond are examined in naming a mode's motion, so it may also stretch others.", "Polar modes are given at their transverse frequencies, with only the Raman area that is scattered within about 15 cm⁻¹ of those. Their longitudinal and oblique waves scatter at other frequencies, and are left out of the lines, the total and the shares.", "Stability away from Γ wasn't calculated.", "The values leave out spin–orbit coupling.", "The remaining notes are on the crystal's structure and ground state.", "With spin–orbit coupling a gap in r²SCAN+rVV10 is usually too narrow, so it needn't be nearer the real one than the gap without."], "caution": "Some of these results are doubtful; see the notes after them.", "values": {"lines_allowed_by_symmetry": 16, "strongest_line_cm-1": 254, "strongest_line_percent_of_area": 31, "strongest_line_efficiency_1e-9_per_cm_per_sr": 1200, "total_efficiency_1e-9_per_cm_per_sr": 3900, "lines": [{"frequency_cm-1": 4, "symmetry": "E", "area_percent_of_strongest": null, "kinetic_energy_and_motion": "W 64%, Se 21%"}, {"frequency_cm-1": 21, "symmetry": "E", "area_percent_of_strongest": null, "kinetic_energy_and_motion": "Se 50%, Mo 26%, W 20%"}, {"frequency_cm-1": 31, "symmetry": "A1", "area_percent_of_strongest": null, "kinetic_energy_and_motion": "W 59%, Se 29%"}, {"frequency_cm-1": 37, "symmetry": "A1", "area_percent_of_strongest": null, "kinetic_energy_and_motion": "Se 42%, W 26%, Mo 25%"}, {"frequency_cm-1": 171, "symmetry": "E", "area_percent_of_strongest": "<1", "kinetic_energy_and_motion": "Se 100%"}, {"frequency_cm-1": 176, "symmetry": "E", "area_percent_of_strongest": "<1", "kinetic_energy_and_motion": "Se 100%"}, {"frequency_cm-1": 247, "symmetry": "A1", "area_percent_of_strongest": 69, "kinetic_energy_and_motion": "Se 100%; stretches Mo–Se"}, {"frequency_cm-1": 251, "symmetry": "E", "area_percent_of_strongest": 19, "kinetic_energy_and_motion": "Se 54%, W 46%"}, {"frequency_cm-1": 254, "symmetry": "A1", "area_percent_of_strongest": 100, "kinetic_energy_and_motion": "Se 100%"}, {"frequency_cm-1": 287, "symmetry": "E", "area_percent_of_strongest": 1, "kinetic_energy_and_motion": "S 100%; stretches W–S"}, {"frequency_cm-1": 291, "symmetry": "E", "area_percent_of_strongest": 19, "kinetic_energy_and_motion": "Mo 62%, Se 38%; stretches Mo–Se"}, {"frequency_cm-1": 313, "symmetry": "A1", "area_percent_of_strongest": "<1", "kinetic_energy_and_motion": "Se 54%, W 46%"}, {"frequency_cm-1": 342, "symmetry": "E", "area_percent_of_strongest": 84, "kinetic_energy_and_motion": "S 74%, W 26%; stretches W–S"}, {"frequency_cm-1": 359, "symmetry": "A1", "area_percent_of_strongest": "<1", "kinetic_energy_and_motion": "Mo 62%, Se 38%; stretches Mo–Se"}, {"frequency_cm-1": 419, "symmetry": "A1", "area_percent_of_strongest": 31, "kinetic_energy_and_motion": "S 100%; stretches W–S"}, {"frequency_cm-1": 425, "symmetry": "A1", "area_percent_of_strongest": "<1", "kinetic_energy_and_motion": "S 75%, W 25%; stretches W–S"}], "optical_modes_by_where_symmetry_allows_them": {"Raman and infrared": "8A1 + 8E"}, "mean_electronic_permittivity": 11.25}, "structure": {"cell": {"a": 3.254, "c": 19.983}, "sites": [["W", "1a", 0, 0, 0], ["W", "1a", 0, 0, 0.3498], ["Mo", "1b", "1/3", "2/3", 0.6695], ["Se", "1a", 0, 0, 0.5856], ["Se", "1a", 0, 0, 0.7533], ["Se", "1b", "1/3", "2/3", 0.0842], ["Se", "1b", "1/3", "2/3", 0.9158], ["S", "1b", "1/3", "2/3", 0.273], ["S", "1b", "1/3", "2/3", 0.4266]], "relaxed_in": "r²SCAN+rVV10", "starting_structure": "a calculated one from the Alexandria database"}, "ground_state": {"method": "r²SCAN+rVV10", "program": "dft", "energy_above_hull_meV_per_atom": 21, "magnetic_order": "none"}, "notes_on_the_results": {"notes": ["Its lines under 50 cm⁻¹ aren't counted among the strongest, in the shares or in the efficiencies. They lie close to the laser's own line, and their areas go nearly as the inverse square of an unsure frequency. As calculated, and in percent of the strongest line above 50 cm⁻¹, those areas are 101 at 4, 17 at 21, 8 at 31 and 1 at 37 cm⁻¹.", "The line at 342 cm⁻¹ is 84% as strong as the strongest, so a small error could make them change places.", "In the vibration at 254 cm⁻¹, with the largest move of an atom taken as 0.1 Å, the first-order changes of length include +0.07 Å for W–Se (2.52 Å long).", "For the three strongest lines above 50 cm⁻¹, the sites with at least 15% of the kinetic energy are: Se4 (49%) and Se3 (49%) in the A1 line at 254 cm⁻¹; S2 (37%), S1 (37%) and W2 (26%) in the E line at 342 cm⁻¹; Se2 (49%) and Se1 (49%) in the A1 line at 247 cm⁻¹. An element's sites are numbered in the structure's order.", "With a least direct gap of only 0.87 eV in r²SCAN+rVV10, the Raman strengths are rough, and in our test a gap of 1.2 eV gave ZnO the wrong strongest line. They grow fast as a gap narrows, so any error in the gap shows in them, and a laser of 2.33 eV that is near the real gap, or above it, gives other strengths, by resonance.", "The lowest frequency is too near zero to tell whether the crystal would distort, since for such a vibration a real one under 20 cm⁻¹ can't be told from an imaginary one.", "The remaining notes are on the crystal's structure and ground state.", "In a separate calculation of its elastic constants at 0 K, a strain lowered the structure's energy, so it came out mechanically unstable. These values are for it undistorted.", "At its size, the gap in r²SCAN+rVV10 is typically 20 to 40% too narrow, by our tests, and can be under half the real one."]}, "run_times": {"this_property": ["r²SCAN+rVV10 finite-difference Γ-point phonons with their ground state (9 atoms, 144 k-points): 3.4 min on 16 vCPUs (Intel Xeon).", "r²SCAN DFPT permittivity and Born charges with their ground state (9 atoms, 144 k-points, further k-points of its own for the field's response): 29 s on 16 vCPUs (Intel Xeon).", "r²SCAN DFPT Raman tensors and χ⁽²⁾ with their ground state (9 atoms, 98 k-points, 588-point k-mesh for the density and further k-points of its own for the field's response): 7.3 min on 16 vCPUs (Intel Xeon).", "Together these used 3.0 vCPU-hours."]}}